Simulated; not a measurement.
{"formula": "MgTiIrAl", "space_group": "F-43m", "property": "dielectric response", "method": {"name": "r²SCAN perturbation theory, at 0 K", "program": "dft"}, "notes": ["In our tests on crystals that have gaps under 1.5 eV and no Pb or Bi, the electronic permittivity was up to 40% off.", "The indices and the reflectance, at normal incidence, hold well below the gap and above the vibrations, and the polarisability is by Clausius and Mossotti's relation.", "The listed frequencies are harmonic, at Γ and transverse, with each degenerate set given once. Stability away from Γ wasn't calculated.", "The static permittivity is for a cell that keeps its shape, so it leaves out any part from a piezoelectric strain.", "The values leave out spin–orbit coupling.", "The remaining notes are on the crystal's structure and ground state.", "In an intermetallic compound, boride, carbide or silicide of a transition metal, the gap in r²SCAN can be too wide as well as too narrow."], "caution": "Some of these results are doubtful; see the notes after them.", "structure": {"cell": {"a": 6.215}, "sites": [["Mg", "4a", 0, 0, 0], ["Ti", "4c", 0.25, 0.25, 0.25], ["Ir", "4b", 0.5, 0.5, 0.5], ["Al", "4d", 0.75, 0.75, 0.75]], "relaxed_in": "r²SCAN", "starting_structure": "a calculated one from the Open Quantum Materials Database"}, "values": {"static_permittivity": 36.4, "electronic_permittivity": 19.0, "ionic_permittivity": 17.4, "refractive_index": 4.35, "principal_refractive_indices": [4.354, 4.354, 4.354], "birefringence": 0.0, "reflectance_below_the_gap": 0.392, "electronic_polarisability_Å3_per_formula_unit": 12.3, "static_permittivity_tensor": [[36.4, 0, 0], [0, 36.4, 0], [0, 0, 36.4]], "electronic_permittivity_tensor": [[19.0, 0, 0], [0, 19.0, 0], [0, 0, 19.0]], "born_charges_e": [{"site": "Mg", "mean": 2.13}, {"site": "Ti", "mean": 2.59}, {"site": "Ir", "mean": -6.4}, {"site": "Al", "mean": 1.68}], "infrared_active_frequencies_cm-1": [174, 280, 373], "permittivity_that_each_adds": [17.4, 0.02, 0.0], "other_optical_frequencies_cm-1": [], "highest_polar_longitudinal_frequency_cm-1": 373}, "ground_state": {"method": "r²SCAN", "program": "dft", "energy_above_hull_meV_per_atom": 7, "magnetic_order": "none"}, "notes_on_the_results": {"notes": ["The k-mesh may be coarse for the vibrations. It wasn't refined further, since a small error in their forces would change the static permittivity by under 4%.", "The least direct gap is only 1.48 eV in r²SCAN, whose gaps are usually too narrow, so the electronic permittivity and the figures that grow with it may be too large. In our tests r²SCAN's ε∞ was 7% above measurement in GaAs, but 29% in Cu₂O, whose band edge has d states.", "Of the 17.4 that the ions add to the mean permittivity, 17.4 comes from the vibration at 174 cm⁻¹ (kinetic energy 33% Ir, 28% Mg, 26% Ti and 13% Al). The polar vibrations' mean frequency, weighted by what each adds and taken over inverse squares, is 174 cm⁻¹.", "The lowest optical vibration's kinetic energy is 33% Ir, 28% Mg, 26% Ti and 13% Al, and the highest one's 60% Mg and 29% Al."], "on_the_method": {"known_error": "In our tests against measurements, in r²SCAN, electronic permittivities over 5, in transition metals' compounds, were typically 16% too high (12 crystals), and static ones from 20 to 40 were 16% off (20, mostly measured at room temperature)."}}, "run_times": {"this_property": ["r²SCAN DFPT Γ-point phonons, permittivity and Born charges with their ground state (4 atoms, 7×7×7 k-mesh, further k-points of its own for the field's response): 17 s on 4 vCPUs (Intel Xeon)."]}}